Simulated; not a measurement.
{"film": "amorphous InGaZnO₄", "defect": "two H in an oxygen vacancy", "method": "Plane-wave PAW DFT in VASP 6.6.1, with the potentials In_d, Ga_d_GW, Zn, O and H, at 450 eV, in a periodic amorphous cell of about 72 metal atoms, made self-consistent at the one k-point (¼, ¼, ¼). Each run begins with a rough one in PBEsol, which in a charged cell gives a BRMIX warning, as it starts from neutral atoms. Every run is a single point at a structure that r²SCAN relaxed in our DFT code, in a cell that a learned potential had quenched. A defect's structure is a minimum from a search about one site. It needn't be the lowest there, nor its charge the stable one. The cell has one defect for about 100 O, and a uniform background cancels any charge. Its O are matched to the perfect film's by the least movement, which also names any vacant site, and a distance from the defect is from the nearest of that site and its H. r²SCAN and LAK are meta-GGAs, and HSE06 is a screened hybrid. A shift is a core electron's binding energy, as XPS sees it, less its element's mean in the perfect cell. An initial-state shift has no hole, and is that of the depth of r²SCAN's 1s level, for the metals too. A shift with the hole comes from the cost in total energy of taking an electron from one atom's O 1s, In 3d, Ga 2p or Zn 2p shell and out of the cell, while the valence electrons relax, without spin, and the atoms and the other core electrons are held. That cost less the 1s level's depth is set against its mean over eight O, or two atoms of that metal, drawn at random from the perfect cell, and the difference is added to the initial-state shift. A defect's cell is aligned with the perfect one on the levels of the half of the atoms that lie furthest from the defect. The atoms described are any hydroxyl's O, the nearest metal to any H on metal and, where electrons are trapped, the nearby metal or pair of metals whose spheres gain most s electrons in r²SCAN. Beside an H, those must also match the metals that hold the electrons in our DFT code. If that leaves no O or no metal, the most changed one is added, which is that within 4 Å whose 1s level the defect moves most, up or down. In, Ga and Zn count as bonded to O within 2.65, 2.35 and 2.5 Å, and to H within 2.45, 2.2 and 2.25, and H to O within 1.3.", "film's_making": "The film is modelled by 8 cubic, periodic and stoichiometric cells of 168 atoms, with no surface and no hydrogen of their own. A learned potential cooled each from a melt, at 10 K/ps from 1,900 to 700 K, at no pressure. r²SCAN relaxed the cells to zero pressure, though a cube keeps a shear stress of about 1 GPa, and aged them: it put a vacancy (neutral, and +2) or a proton at each O, or a hydride beside each metal atom, relaxed, undid that and relaxed again, and kept any form that was over 0.04 eV lower with no O–O or metal–metal bond. A wider search can still find lower ones. A sputtered or ALD film isn't made so, and its structure may differ.", "known_errors": "An initial-state shift can have the wrong sign beside a defect: in our first 450 or so defects, r²SCAN's hole added 0.4 to 1.0 eV at a hydroxyl, and took 0.3 to 1.0 eV from a metal with trapped electrons, 0.2 ± 0.1 from a hydride's metal and 0.1 ± 0.2 from an O beside a vacancy. Beside a charged defect that was alone, with no free carriers, the shifts would be roughly 0.2 eV higher for each positive charge and lower for each negative one, which can be 100% of them, and that isn't added. The few drawn atoms leave the zero of the shifts with a hole unsure by about 0.04 eV, or 8% of a shift of 0.5 eV. In five defects' cells, a cutoff of 600 eV or four k-points moved r²SCAN's shifts by at most 0.01 eV, or 2% of their mean size. Between gases, such shifts were within about 5% of those of PySCF with all electrons, though each metal had only two or three gases. No larger cell was tried, and no second code has repeated a film.", "lab_check": "Against hydroxyls' measured O 1s shifts in eight crystalline hydroxides and oxyhydroxides, r²SCAN's were 14% (0.16 eV) off on average, mostly too small, which passes our bar of 25%. LAK's and HSE06's were 12% off. In amorphous InGaZnO₄, ZnGa₂O₄ and ZnAl₂O₄, seven separations of O 1s from a metal's line, less the same in that metal's own oxide, were 92% (0.23 eV) off in r²SCAN, which misses that bar, though the sources themselves scatter by 0.1 to 0.3 eV. The shifts of metal–metal bonds in GaSe and InSe had the right sign and were 33% too small, but are too few for a test. No shift at a vacancy or a hydride was checked.", "series": "XPS shifts: pairs of H in oxygen vacancies in amorphous InGaZnO₄", "cell": {"name": "cell 1, site 94, from a later search", "atoms_with_no_defect": "In24 Ga24 Zn24 O96", "side_Å": 12.93, "film's_density_g/cm³": 5.84}, "charge": "0", "hydrogen_is": "one H on metal and a hydroxyl", "metals_about_the_vacant_site_in_the_perfect_film": "In3", "atoms_within_4_Å_of_the_defect_or_described_below,_by_their_numbers_in_this_cell,_xyz_in_Å": "the vacant site: 2.30 0.91 -1.61; H 167: 0.00 0.00 0.00; H 168: 2.67 1.14 -1.57; O 166: -0.61 0.72 0.28; O 76: 0.94 -1.44 0.15; In 13: 2.19 2.78 -0.88; In 3: 4.26 0.01 -1.62; In 17: 0.78 -0.22 -2.85; Ga 29: -0.57 -2.28 0.76; O 139: 2.97 -1.37 -2.67; O 127: 2.73 1.73 0.98; In 2: 2.25 -0.31 1.36; In 12: -2.65 0.31 -0.26; O 153: 4.78 1.29 -3.21; In 18: -0.82 1.06 2.45; O 121: 2.51 3.62 -2.84; Zn 51: 3.24 2.34 -4.05; O 114: -2.27 -1.80 0.11; O 162: 3.60 -1.19 0.05; O 88: -0.78 -1.55 2.53; O 86: 1.81 1.18 -4.65; O 72: 5.57 1.72 -0.52; O 116: 1.16 0.59 2.94; O 101: 3.68 4.01 -0.18; Zn 53: 2.41 -2.45 -0.94; O 131: -2.58 2.39 -0.37; O 118: -2.85 0.59 2.00; O 94: 0.37 3.66 -0.43; Ga 38: -1.19 3.21 -1.22; O 126: -0.53 2.81 -2.90; In 7: 4.60 2.82 1.28; Zn 67: 1.66 2.49 2.45; In 21: 6.15 2.69 -2.37; O 82: -0.22 3.15 2.40", "about_this_form": ["The film doesn't go back once this defect is undone, so its changes include a lasting rearrangement."], "atoms": [{"line": "O 1s of atom 166", "is": "a hydroxyl's O", "neighbours_(and_how_many_O_each_metal_has)": "In at 2.15 Å (5 O), In at 2.20 Å (6 O); H at 0.983 Å", "from_the_defect_Å": 0.98, "in_the_perfect_film": "Ga at 1.90 Å (4 O), In at 2.11 Å (5 O), In at 2.17 Å (5 O)", "moved_from_there_Å": 1.35, "initial-state_shift_in_r²SCAN_eV": 0.43, "of_which_the_change_from_the_perfect_film_eV": 0.63, "shift_with_the_hole_eV": {"r²SCAN": 0.85, "LAK": 1.0, "HSE06": 0.86}}, {"line": "In 3d of atom 13", "is": "the nearest metal to an H on metal", "neighbours": "O at 2.06, 2.07, 2.16 and 2.21 Å; H at 1.84 Å; nearest metal In at 3.24 Å", "from_the_defect_Å": 1.84, "in_the_perfect_film": "O at 2.04, 2.05, 2.13, 2.16 and 2.19 Å; nearest metal Zn at 3.03 Å", "moved_from_there_Å": 0.3, "initial-state_shift_in_r²SCAN_eV": 0.12, "of_which_the_change_from_the_perfect_film_eV": 0.27, "shift_with_the_hole_eV": {"r²SCAN": 0.0, "LAK": -0.04, "HSE06": -0.02}}, {"line": "In 3d of atom 17", "is": "a metal with a share of the trapped electrons", "neighbours": "O at 2.18, 2.48 and 2.50 Å; nearest metal Zn at 3.24 Å", "from_the_defect_Å": 2.26, "in_the_perfect_film": "O at 2.06, 2.11, 2.17, 2.18 and 2.28 Å; nearest metal Ga at 3.16 Å", "moved_from_there_Å": 0.62, "s_electrons_gained_in_r²SCAN": 0.43, "initial-state_shift_in_r²SCAN_eV": -0.05, "of_which_the_change_from_the_perfect_film_eV": -0.31, "shift_with_the_hole_eV": {"r²SCAN": -0.48, "LAK": -0.43, "HSE06": -0.55}}], "other_atoms_within_4_Å": {"columns": "the atom (and its neighbours), its distance from the defect in Å, its initial-state shift in r²SCAN, and the change in that from the perfect film, in eV", "rows": ["O 76 (InGaZn) 1.73 0.14 0.62", "In 3 (5 O and 1 H, was 5 O) 1.96 0.15 0.68", "Ga 29 (4 O) 2.47 0.02 0.15", "O 139 (In2Zn2, was In2Zn) 2.60 -0.21 0.73", "O 127 (In3Zn) 2.61 0.26 0.15", "In 2 (5 O) 2.64 0.12 0.29", "In 12 (5 O) 2.68 0.32 0.17", "O 153 (In2GaZn) 2.68 0.59 0.25", "In 18 (6 O, was 5 O) 2.79 0.36 0.10", "O 121 (InZn3) 2.79 0.32 0.12", "Zn 51 (4 O) 2.82 0.14 0.05", "O 114 (InGa2) 2.90 0.54 0.04", "O 162 (In2GaZn) 2.98 0.12 0.44", "O 88 (In3Ga) 3.07 0.56 -0.13", "O 86 (InGaZn2) 3.09 0.31 -0.07", "O 72 (In3Ga, was In2Ga) 3.14 0.71 0.51", "O 116 (In2Zn2) 3.22 0.31 0.23", "O 101 (In2Zn) 3.34 -0.52 -0.01", "Zn 53 (4 O, was 5 O) 3.42 0.07 0.35", "O 131 (In2Ga) 3.53 0.07 0.46", "O 118 (In3Ga, was In2Ga) 3.54 0.59 0.57", "O 94 (InGaZn, was InGaZn2) 3.57 0.10 -0.80", "Ga 38 (4 O) 3.64 0.19 0.15", "O 126 (Ga2Zn, was InGaZn) 3.65 0.45 0.46", "In 7 (5 O) 3.83 0.32 0.26", "Zn 67 (4 O) 3.87 0.16 0.11", "In 21 (5 O) 3.90 0.68 0.18", "O 82 (InGaZn2, was InGaZn) 3.97 -0.25 -0.06"]}, "initial-state_shifts_in_r²SCAN_of_the_cell's_94_O_other_than_a_hydroxyl's": {"mean_change_from_the_perfect_film_of_the_17_within_4_Å_eV": 0.21, "greatest_eV": {"here": 0.76, "at_the_same_sites_in_the_perfect_film": 0.9}, "number_over_+0.8_eV": {"here": 0, "at_the_same_sites_in_the_perfect_film": 1}}, "mean_seconds_for_one_hole_on_16_vCPUs,_with_the_last_two_starting_from_r²SCAN's_orbitals": {"the start in PBEsol": 208, "r²SCAN": 361, "LAK": 497, "HSE06": 2537}, "run_times": ["r²SCAN ground state, with core levels and field gradients, in VASP, 2 runs (168 to 169 atoms): 577 to 790 s each on 16 vCPUs (AMD EPYC).", "single points with a core hole in r²SCAN, then LAK, then HSE06, in VASP, 3 runs (169 atoms): 2,738 to 4,615 s each on 16 vCPUs (AMD EPYC).", "LAK ground state, with core levels and field gradients, in VASP (169 atoms): 525 s on 16 vCPUs (Intel Xeon).", "HSE06 ground state, with core levels and field gradients, in VASP (169 atoms): 4,608 s on 16 vCPUs (AMD EPYC)."]}